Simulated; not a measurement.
{"formula": "RbBrCl", "space_group": "I4/mmm", "property": "electric field gradients and quadrupole couplings", "method": {"name": "r²SCAN+rVV10", "program": "dft", "known_error": "In our tests on 74 crystals, 83 quadrupole couplings of various elements lay typically 10% from the measured ones, and within 25% four times in five, though small ones can be far off."}, "notes": ["The gradients are for atoms at rest. Vzz is the tensor's principal value of largest size. A coupling is the size of eQVzz/h, for the isotope's tabulated quadrupole moment Q (Stone, IAEA, INDC(NDS)-0833, 2021).", "The remaining notes are on the crystal's structure and ground state.", "The gap of a halide in r²SCAN+rVV10 is typically 25 to 35% too narrow, by our tests."], "values": {"sites": {"Rb": {"Vzz_1e21_V_per_m2": 2.19, "asymmetry": 0.0, "isotope": "87Rb", "quadrupole_coupling_size_MHz": 7.06, "highest_NQR_line_MHz": 3.53}, "Br": {"Vzz_1e21_V_per_m2": 88.2, "asymmetry": 0.0, "isotope": "79Br", "quadrupole_coupling_size_MHz": 658, "highest_NQR_line_MHz": 329}, "Cl": {"Vzz_1e21_V_per_m2": 8.37, "asymmetry": 0.0, "Vzz_axis": "along c (towards a neighbouring Br)", "isotope": "35Cl", "quadrupole_coupling_size_MHz": 16.5, "highest_NQR_line_MHz": 8.27}}}, "structure": {"cell": {"a": 4.467, "c": 21.244}, "sites": [["Rb", "4e", 0, 0, 0.1557], ["Br", "4e", 0, 0, 0.4426], ["Cl", "4e", 0, 0, 0.3097]], "relaxed_in": "r²SCAN+rVV10", "starting_structure": "a calculated one from the Alexandria database"}, "ground_state": {"method": "r²SCAN+rVV10", "program": "dft", "energy_above_hull_meV_per_atom": 21, "magnetic_order": "none"}, "notes_on_the_results": {"notes": ["By Löwdin's projections, Cl's p orbital along the axis of Vzz holds 1.79 electrons, and the two across it 1.95 each on average. These counts move charge from anions to cations, so they compare only between sites with like neighbours, and to about 0.03 electron. In our tests an imbalance of under 0.2 electron followed the gradient poorly.", "The remaining notes are on the crystal's structure and ground state.", "The crystal's relaxation began in space group C2/m with 6 atoms in the primitive cell, and ended within 0.03 Å of the higher symmetry of space group I4/mmm."]}, "run_times": {"this_property": ["r²SCAN+rVV10 single point with electric field gradients (6 atoms, 200 k-points): 19 s on 4 vCPUs (Intel Xeon).", "r²SCAN+rVV10 single point (6 atoms, 200 k-points): 24 s on 4 vCPUs (Intel Xeon).", "Together these used 2.9 vCPU-minutes."]}}